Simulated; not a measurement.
{"formula": "AlTaO4", "space_group": "I4_1/a", "property": "lattice thermal conductivity", "of": {"temperature_K": 300}, "method": {"name": "the phonons' Boltzmann equation with three-phonon, four-phonon and isotope scattering, and wave-like tunnelling between branches, on forces from r²SCAN", "program": "The DFT code, phono3py 4.13 and FourPhonon 1.3, with our own scripts for the force constants", "known_error": "In our test of r²SCAN near 300 K on 44 crystals that are bonded in three dimensions, it lay typically 13% above single crystals' measured values and 50% above polycrystals', and one in ten was off by a factor of 2."}, "notes": ["The crystal is taken as perfectly ordered, and any mixing of its elements on one kind of site, as in a solid solution, would usually lower the conductivity, and greatly if their masses differ widely.", "The conductivity is a mean over directions, for the perfect lattice as it is at 0 K, whether or not that survives to this temperature.", "The force constants were fitted to the forces in 118 randomly displaced supercells, with Born charges found by perturbation theory with r²SCAN.", "The strongest bonds set the cubic forces' share, which says little of a loosely held atom.", "The carriers' medians are weighted by the heat that each mode carries, and that of the free path needn't be the product of the other two. These medians follow whichever modes still carry the heat, so more scattering can raise them.", "Branches are counted from the lowest at each wavevector.", "The phonons' mesh has 810 wavevectors, and a listed mode's share of the heat is that of all its equivalent wavevectors together. The modes nearest Γ also stand for the longer waves that the mesh misses, so their shares, and those of the lowest frequencies, depend on the mesh.", "Tunnelling between branches is in the conductivity, and is left out of the shares of the heat and of the medians.", "Wavevectors q are in the reciprocal axes of the conventional cell.", "The values leave out spin–orbit coupling.", "The remaining notes are on the crystal's structure and ground state.", "In a wide-gap oxide of Ti, V, Nb, Ta, Mo or W, the gap in r²SCAN is typically 0 to 15% below the measured edge of absorption, by our tests."], "structure": {"origin_choice": 2, "cell": {"a": 4.763, "c": 10.13}, "sites": [["Al", "4a", 0, 0.25, 0.125], ["Ta", "4b", 0, 0.25, 0.625], ["O", "16f", 0.1849, 0.0276, 0.7959]], "relaxed_in": "r²SCAN", "starting_structure": "a calculated one from the Open Quantum Materials Database"}, "values": {"conductivity_W_per_m_K": 8.7, "conductivity_by_axis_W_per_m_K": {"a": 9.4, "b": 9.4, "c": 7.3}, "isotopically_pure_conductivity_W_per_m_K": 8.7, "conductivity_in_100_nm_grains_W_per_m_K": 6.0, "conductivity_by_axis_within_one_100_nm_grain_W_per_m_K": {"a": 6.2, "b": 6.2, "c": 5.7}, "frequency_below_which_heat_is_carried_in_100_nm_grains_cm-1": {"50%": 99, "90%": 412}, "percent_of_heat_by_the_lowest_three_branches_in_100_nm_grains": 64, "lattice_thermal_diffusivity_mm2_per_s": 2.9, "isochoric_heat_capacity_MJ_per_m3_K": 2.95, "heat_carriers": {"median_free_path_nm": 29, "median_speed_km_per_s": 3.6, "median_lifetime_ps": 7.9, "percent_of_heat_capacity_that_carries_half_the_heat": 0.98}, "frequency_below_which_heat_is_carried_cm-1": {"50%": 74, "90%": 315}, "percent_of_heat_by_frequency_cm-1": {"0 to 50": 19, "50 to 100": 46, "100 to 150": 11, "150 to 200": 6, "200 to 250": 3, "250 to 300": 5, "300 to 350": 2, "350 to 400": 1, "400 to 450": 2, "450 to 500": 1, "over 500": 4}, "percent_of_heat_by_branch": {"1": 19, "2": 27, "3": 29, "4": 2, "5": 2, "6": 2, "7 to 36": 18}, "modes_that_carry_the_most_heat": [{"branch": 3, "at": "q = (1/9, 0, 0)", "equivalent_wavevectors": 4, "frequency_cm-1": 62, "speed_km_per_s": 7.7, "lifetime_ps": 46, "percent_of_heat": 11.6}, {"branch": 2, "at": "q = (1/9, 0, 1/5)", "equivalent_wavevectors": 8, "frequency_cm-1": 42, "speed_km_per_s": 4.2, "lifetime_ps": 32, "percent_of_heat": 3.9}, {"branch": 3, "at": "q = (1/9, 0, 1/5)", "equivalent_wavevectors": 8, "frequency_cm-1": 68, "speed_km_per_s": 6.5, "lifetime_ps": 12, "percent_of_heat": 3.6}, {"branch": 2, "at": "q = (1/9, 1/9, 0)", "equivalent_wavevectors": 4, "frequency_cm-1": 48, "speed_km_per_s": 4.8, "lifetime_ps": 42, "percent_of_heat": 3.4}, {"branch": 1, "at": "q = (1/9, 0, 0)", "equivalent_wavevectors": 4, "frequency_cm-1": 19, "speed_km_per_s": 3.6, "lifetime_ps": 41, "percent_of_heat": 2.2}, {"branch": 3, "at": "q = (0, 0, 1/5)", "equivalent_wavevectors": 2, "frequency_cm-1": 44, "speed_km_per_s": 6.6, "lifetime_ps": 27, "percent_of_heat": 2.0}, {"branch": 1, "at": "q = (1/9, 1/9, 1/5)", "equivalent_wavevectors": 8, "frequency_cm-1": 45, "speed_km_per_s": 3.7, "lifetime_ps": 21, "percent_of_heat": 1.8}, {"branch": 2, "at": "q = (1/9, 1/9, 1/5)", "equivalent_wavevectors": 8, "frequency_cm-1": 51, "speed_km_per_s": 3.8, "lifetime_ps": 20, "percent_of_heat": 1.8}], "heat_capacity_weighted_anharmonic_linewidth_percent_of_frequency": 1.8, "cubic_forces_at_classical_thermal_displacements_percent_of_harmonic": 11, "four_phonon_percent_of_heat_carrying_phonons_scattering": 3, "tunnelling_percent_of_conductivity": 6}, "measured": ["Measured on TaAlO4 (C2/m): thermal conductivity 3.9 W/(m K) (polycrystal, 94.5% dense, 298 K, laser flash with DSC heat capacity)."], "ground_state": {"method": "r²SCAN", "program": "dft", "energy_above_hull_meV_per_atom": 58, "magnetic_order": "none"}, "notes_on_the_results": {"notes": ["The conductivity would be 3% higher without four-phonon scattering, and 1% lower in the relaxation-time approximation.", "Our own correction for the longest sound waves, which phono3py's mesh samples poorly, gives 14% of the conductivity.", "The grains' walls are taken to scatter every phonon. The conductivity in grains includes 0.50 W/(m K) of tunnelling, which was calculated again with the walls' scattering added to the modes' widths. The values by axis within one grain include tunnelling.", "Tunnelling isn't calculated again for the mean values without four-phonon scattering and with one isotope of each element, but is held at 0.50 W/(m K).", "By the fitted force constants, the lowest optical mode at Γ is 168 cm⁻¹, moving the atoms mostly perpendicular to c, with 92% of its kinetic energy on Ta; and the lowest mode of the waves that double the cell, at the zone-boundary point q = (0, 0, 1), is 66 cm⁻¹, moving the atoms mostly perpendicular to c, with 76% of its kinetic energy on Ta, 13% on O and 10% on Al. A mode can be low because its atoms are heavy, so these shares needn't show which atom is held most loosely.", "A separate calculation of its harmonic spectrum, by frozen waves, found no imaginary mode at its own wavevectors.", "The remaining notes are on the crystal's structure and ground state.", "The crystal's relaxation began in space group C2/c with 12 atoms in the primitive cell, and ended within 0.03 Å of the higher symmetry of space group I4_1/a.", "The crystal lies 58 meV per atom above another structure of this formula, a measured one (COD 9004254) in space group Pbcn."]}, "run_times": {"this_property": ["Drawing of randomly displaced supercells: 2 s on 4 vCPUs (AMD EPYC).", "r²SCAN single point, 34 runs (60 atoms): from 5 s (2×2×2 k-mesh) to 31 s (12 k-points) on 16 vCPUs, summing to 5.6 min.", "r²SCAN single point, 88 runs: from 11 s (36 atoms, 2×2×2 k-mesh) to 34 s (48 atoms, 12 k-points) on 4 vCPUs (Intel Xeon), summing to 29 min.", "r²SCAN DFPT permittivity and Born charges with their ground state (12 atoms, 75 k-points, further k-points of its own for the field's response): 12 s on 16 vCPUs (Intel Xeon).", "phono3py and FourPhonon, phonon Boltzmann transport with three-phonon scattering and randomly sampled four-phonon processes, after a fit of force constants to given forces (12 atoms, 810 three-phonon q-points): 5.1 min on 16 vCPUs (AMD EPYC).", "Together these used 4.9 vCPU-hours."]}}